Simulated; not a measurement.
{"formula": "Ti3Ir", "space_group": "Pm-3n", "property": "relaxed structure and ground state", "method": {"name": "RPBE", "program": "dft", "in_general": "The crystal is relaxed with density functional theory in a plane-wave PAW code, using RPBE, a GGA functional, with spin. DFT starts from a learned potential's guess (PET-MAD or PET-OMat) where that lies near the starting structure, and from the starting structure too where the guess goes far. A few collinear magnetic orders are tried wherever a moment survives, and the relaxation keeps the starting symmetry unless such an order lowers it. All this is at 0 K, for perfectly ordered crystals, without zero-point energy, spin–orbit coupling, a Hubbard U or long-range dispersion forces."}, "structure": {"cell": {"a": 5.053}, "sites": [["Ti", "6c", 0.25, 0, 0.5], ["Ir", "2a", 0, 0, 0]], "relaxed_in": "RPBE", "starting_structure": "a measured one from the Crystallography Open Database", "before_relaxation": {"space_group": "Pm-3n", "cell": {"a": 5.009}, "sites": [["Ti", "6c", 0.25, 0, 0.5], ["Ir", "2a", 0, 0, 0]]}}, "values": {"volume_Å3_per_atom": 16.13, "density_g_per_cm3": 8.64, "formation_energy_eV_per_atom": -0.556, "band_gap_eV": 0.0, "magnetic_order": "none"}, "measured": ["Measured at an unlisted temperature: a = 5.009 Å (Eremenko et al., Soviet Powder Metallurgy and Metal Ceramics 5, 487, 1966; COD 1537950). The relaxed volume is 2.7% larger."], "notes_on_the_results": {"notes": ["Relaxed Ti₃Ir: space group Pm-3n, 8 atoms in the primitive cell, 16.13 Å³ per atom, 8.64 g/cm³", "Neighbours: Ti has 10 Ti (2 at 2.53 and 8 at 3.09 Å) and 4 Ir at 2.82 Å. Ir has 12 Ti at 2.82 Å [icosahedron].", "Formation energy: −0.556 eV per atom, from hcp Ti (space group P6_3/mmc) and fcc Ir (space group Fm-3m).", "Magnetism: no moments. No lower state came from starting with parallel or opposed spins.", "Band gap (RPBE): none, so it is a metal. The density of states at the Fermi level, averaged over about 0.1 eV, is 1.56 per eV per atom."]}, "run_times": {"this_calculation": ["RPBE single point, 16 runs: from 3 s (8 atoms, 256 k-points, light settings) to 36 s (16 atoms, 128 k-points, spin-polarised, light settings) on 4 vCPUs (AMD EPYC), summing to 2.7 min.", "RPBE relaxation (8 atoms, 500 k-points, 6 steps): 7 s on 4 vCPUs (AMD EPYC).", "RPBE single point with band energies (8 atoms, 500 k-points, bands at 78 k-points): 5 s on 4 vCPUs (AMD EPYC).", "Together these used 12 vCPU-minutes."]}}